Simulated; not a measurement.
{"formula": "Cu5Au4", "space_group": "I4/mmm", "property": "Mössbauer parameters", "of": {"nucleus": "197Au"}, "method": {"name": "r²SCAN", "program": "dft", "known_error": "Those of linear gold(I) were 11 to 38% too small, and those of square-planar gold(III) up to 1.9 mm/s off, most of all where the measured one is near zero."}, "notes": ["Spin–orbit coupling is left out, which can move the gradients at and beside Au. In our tests it moved some heavy elements' by next to nothing, and Bi's in Bi₂Se₃ by over half."], "structure": {"cell": {"a": 8.149, "c": 3.865}, "sites": [["Cu", "2a", 0, 0, 0], ["Cu", "8h", 0.339, 0.339, 0], ["Au", "8i", 0.316, 0, 0]], "relaxed_in": "r²SCAN", "starting_structure": "a calculated one from the Alexandria database"}, "values": {"sites": {"Au": {"isomer_shift_mm_per_s": null, "quadrupole_splitting_mm_per_s": 0.24, "Vzz_1e21_V_per_m2": 2.22, "asymmetry": 0.02, "Vzz_axis": "at right angles to c (towards a neighbouring Cu)"}}}, "ground_state": {"method": "r²SCAN", "program": "dft", "energy_above_hull_meV_per_atom": 9, "magnetic_order": "none"}, "notes_on_the_results": {"notes": ["The parameters are for atoms at rest. Velocities are for the γ ray of 77.3 keV. The splitting has the sign of eQVzz, for the ground level's tabulated quadrupole moment Q of +547 mb (Stone, IAEA, INDC(NDS)-0833, 2021).", "At Au the isomer shift comes out as +1.56 mm/s.", "By Löwdin's projections in the DFT code, Au's d orbitals hold 9.76 electrons, and dxy + dx²−y² − (dxz + dyz)/2 − dz² is −0.01, with z along the axis of Vzz. These counts move charge from anions to cations, so they compare only between sites with like neighbours, and to about 0.03 electron. A positive imbalance makes Vzz more positive, but uneven p orbitals, which aren't counted, often outweigh it.", "The isomer shift is against a source in Pt, from the density at the nucleus by a straight line that is fitted to the measured shifts of 12 sites. It misses those by nearly a fifth of their range, so the shift isn't given as a value."]}, "run_times": {"this_property": ["r²SCAN single point with electric field gradients (9 atoms, 3,000 k-points): 47 s on 4 vCPUs (Intel Xeon).", "r²SCAN single point with electric field gradients on a coarser k-mesh as a check (9 atoms, 1,536 k-points): 23 s on 4 vCPUs (Intel Xeon).", "r²SCAN single point (9 atoms, 648 k-points): 28 s on 4 vCPUs (AMD EPYC).", "Together these used 6.5 vCPU-minutes."]}}